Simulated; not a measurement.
{"formula": "Gd4GaSbS9", "space_group": "Aea2", "property": "relaxed structure and ground state", "method": {"name": "vdW-DF2", "program": "VASP 6.6.1", "in_general": "The crystal is relaxed with density functional theory in VASP, a plane-wave PAW code, using vdW-DF2, a nonlocal van der Waals functional, with spin. DFT starts from a learned potential's guess (PET-MAD or PET-OMat) where that lies near the starting structure, and from the starting structure too where the guess goes far. A few collinear magnetic orders are tried wherever a moment survives, and the relaxation keeps the starting symmetry unless such an order lowers it. All this is at 0 K, for perfectly ordered crystals, without zero-point energy, spin–orbit coupling or a Hubbard U. VASP gives the energies, forces and stresses, and our own optimiser moves the atoms and the cell, with the stress corrected for the finite cutoff."}, "values": {"volume_Å3_per_atom": 24.67, "density_g_per_cm3": 4.98, "formation_energy_eV_per_atom": -1.693, "band_gap_eV": 1.15, "least_direct_gap_eV": 1.15, "magnetic_order": "antiferromagnetic", "net_spin_moment_μB_per_formula_unit": 0.0, "largest_atomic_spin_moment_μB": 6.88}, "structure": {"cell": {"a": 14.005, "b": 14.445, "c": 14.632}, "sites": [["Gd", "8b", 0.0969, 0.1689, 0], ["Gd", "8b", 0.1037, 0.11, 0.4539], ["Gd", "8b", 0.1907, 0.1636, 0.7189], ["Gd", "8b", 0.1925, 0.389, 0.4904], ["Ga", "8b", 0.0879, 0.3938, 0.2254], ["Sb", "8b", 0.1157, 0.4232, 0.7625], ["S", "4a", 0, 0, 0.0049], ["S", "4a", 0, 0, 0.6321], ["S", "8b", 0.0177, 0.1908, 0.8164], ["S", "8b", 0.0722, 0.2556, 0.5729], ["S", "8b", 0.0831, 0.0946, 0.2569], ["S", "8b", 0.0995, 0.411, 0.9342], ["S", "8b", 0.1866, 0.2998, 0.1318], ["S", "8b", 0.1951, 0.4837, 0.3137], ["S", "8b", 0.2454, 0.2297, 0.388], ["S", "8b", 0.2457, 0.0572, 0.0691]], "relaxed_in": "vdW-DF2", "starting_structure": "a measured one from the Crystallography Open Database", "before_relaxation": {"space_group": "Aea2", "cell": {"a": 13.573, "b": 13.896, "c": 14.098}, "sites": [["Gd", "8b", 0.101, 0.172, 0], ["Gd", "8b", 0.1039, 0.1115, 0.4466], ["Gd", "8b", 0.1817, 0.1657, 0.7164], ["Gd", "8b", 0.1859, 0.3907, 0.4893], ["Ga", "8b", 0.0923, 0.3948, 0.2267], ["Sb", "8b", 0.1127, 0.4204, 0.7597], ["S", "4a", 0, 0, 0.0077], ["S", "4a", 0, 0, 0.6365], ["S", "8b", 0.0072, 0.1948, 0.8212], ["S", "8b", 0.0677, 0.253, 0.5746], ["S", "8b", 0.0815, 0.0936, 0.2481], ["S", "8b", 0.0994, 0.41, 0.9325], ["S", "8b", 0.19, 0.3021, 0.1313], ["S", "8b", 0.1973, 0.4885, 0.314], ["S", "8b", 0.2459, 0.2342, 0.3832], ["S", "8b", 0.249, 0.0572, 0.0691]]}}, "measured": ["Measured at an unlisted temperature: a = 13.573 Å, b = 13.896 Å and c = 14.098 Å (Chen et al., Journal of the American Chemical Society, 2011; COD 4105841). The relaxed volume is 11.3% larger. In the measured cell, the relaxed fractional coordinates put every atom within 0.18 Å of its measured place."], "notes_on_the_results": {"notes": ["Relaxed Gd₄GaSbS₉: space group Aea2, 60 atoms in the primitive cell, 24.67 Å³ per atom, 4.98 g/cm³", "Neighbours: Gd1 has 7 S (6 at 2.79 to 2.98 and 1 at 3.63 Å) [1 more S at 3.91 Å]. Gd2 has 7 S (6 at 2.77 to 2.90 and 1 at 3.38 Å) [2 more S at 3.90 to 3.93 Å]. Gd3 has 8 S (7 at 2.80 to 3.37 and 1 at 3.79 Å). Gd4 has 7 S at 2.79 to 3.14 Å. Ga has 4 S (1 at 2.34, 2 at 2.37 and 1 at 2.39 Å) [GaS₄ tetrahedron, angles 105 to 113°]. Sb has 4 S at 2.52 to 2.89 Å [SbS₄, all to one side, with angles of 81 to 161°]. S1 has 4 Gd (2 at 2.79 and 2 at 3.14 Å, the nearest two 177° apart). S2 has 2 Ga at 2.39 Å (110° apart) and 4 Gd (2 at 3.38 and 2 at 3.79 Å). S3 has 1 Ga at 2.34 Å and 2 Gd at 2.84 and 2.92 Å. S4 and S9 have 4 Gd at 2.77 to 3.01 Å. S5 has 2 Sb at 2.52 and 2.80 Å and 2 Gd at 2.90 and 3.37 Å. S6 has 1 Sb at 2.53 Å and 4 Gd (3 at 2.88 to 3.04 and 1 at 3.63 Å). S7 has 1 Ga at 2.37 Å and 3 Gd (1 at 2.91, 1 at 2.97 and 1 at 2.98 Å). S8 has 1 Ga at 2.37 Å, 1 Sb at 2.89 Å and 2 Gd at 2.93 and 2.95 Å. S10 has 4 Gd (1 at 2.79, 1 at 2.81 and 2 at 2.82 Å). The shortest Gd–Sb distance is 3.89 Å, Sb–Sb 3.93 Å, Ga–Ga 3.93 Å and Gd–Ga 3.99 Å.", "Formation energy: −1.693 eV per atom, from hcp Gd (space group P6_3/mmc, antiferromagnetic in vdW-DF2, unlike the real metal), α-Ga (space group Cmce), rhombohedral Sb (space group R-3m) and orthorhombic S₈ (space group Fddd).", "Magnetism: antiferromagnetic, with no net moment. Spins are opposed in all of the Gd2–Gd3 pairs at 4.14 Å and in none of the Gd1–Gd4 pairs at 4.14 Å. The pairs that S bridges at over 140° are Gd–S–Gd at 5.39 to 6.41 Å (146 to 159°), all parallel; and Gd–S–Gd at 5.58 Å (177°) and 6.27 Å (172°), all opposed. The moments within atomic spheres, whose radii are about 0.4 of each atom's shortest bond and so grow with it, are Gd1 ±6.88, Gd2 ±6.88, Gd3 ±6.88, Gd4 ±6.88 μB. A doubled cell would be over our limit of 80 atoms, so spins that are one cell apart were parallel in every start.", "This is the lowest state found from nine collinear starts. On the structure relaxed from parallel spins, rougher runs with fewer k-points give the states these energies in meV per Gd, by the share of pairs that are opposed: this order (all of Gd2–Gd3 at 4.14 Å, none of Gd1–Gd4 at 4.14 Å, all of Gd2–Gd4 at 4.25 Å, none of Gd3–Gd4 at 5.39 Å, all of Gd1–Gd1 at 5.58 Å and all of Gd4–Gd4 at 6.27 Å), −2.9; all of Gd2–Gd3 at 4.14 Å, all of Gd1–Gd4 at 4.14 Å, all of Gd2–Gd4 at 4.25 Å, none of Gd3–Gd4 at 5.39 Å, none of Gd1–Gd1 at 5.58 Å and none of Gd4–Gd4 at 6.27 Å, −2.8; none of Gd2–Gd3 at 4.14 Å, all of Gd1–Gd4 at 4.14 Å, all of Gd2–Gd4 at 4.25 Å, all of Gd3–Gd4 at 5.39 Å, all of Gd1–Gd1 at 5.58 Å and all of Gd4–Gd4 at 6.27 Å, −2.8; parallel, 0. With the full k-points, and relaxed only where that promised a gain, this state lies 2.9 meV per Gd below parallel spins. Relaxing this order promised next to no gain, so its structure is the one to which the parallel start relaxed. The list leaves out further states, from −2.7 up.", "Band gap (vdW-DF2): 1.15 eV, direct, at the zone-boundary point k = (0, 0, 1). The conduction bands are as low at the zone-boundary point k = (0.5, 0, 1), to within 0.01 eV. Here k is in the reciprocal axes of the conventional cell."]}, "run_times": {"this_calculation": ["The learned potential PET-OMat, first guess at the structure, which DFT may not use (60 atoms): 10 s on 4 vCPUs (Intel Xeon).", "VASP, vdW-DF2 single point, 13 runs (60 atoms, spin-polarised): from 11 min (4 k-points, light settings) to 51 min (16 k-points) on 32 vCPUs, summing to 5.3 h.", "The learned potential PET-OMat, finite-difference Hessian to precondition DFT's relaxation (60 atoms): 15 s on 4 vCPUs (Intel Xeon).", "VASP, vdW-DF2 relaxation (60 atoms, 4 k-points, spin-polarised, 6 steps): 6.1 h on 32 vCPUs (AMD EPYC).", "VASP, vdW-DF2 single point with band energies (60 atoms, 16 k-points, bands at 36 k-points, spin-polarised): 6.0 h on 32 vCPUs (AMD EPYC).", "Together these used 553 vCPU-hours."]}}